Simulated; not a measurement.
{"formula": "Nb5Pt", "space_group": "Cmmm", "property": "relaxed structure and formation energy", "method": {"name": "r²SCAN", "program": "dft", "known_error": "On alloys and other crystals with few anions or none in our tests, it missed measured formation enthalpies by 0.05 eV per atom and volumes by 1.5% on average. Its competing phases and elements may have used any of our builds. Put on one zero, their energies agreed within 0.13 meV per atom in nine of ten, but about one magnetic run in fifty ended in another state."}, "notes": ["A learned potential took the relaxation's first steps, and DFT finished it. No distortion of lower symmetry was looked for, except any that an order of spins or orbitals brings, so the crystal may be unstable against one.", "The values with spin–orbit coupling rest on a further run, with no atom moved. All the others leave it out.", "The hull is built from a list of measured and predicted phases of these elements, in the same method. Most of those were relaxed by a learned potential and then loosely by DFT, which in a few left the potential's cell as it was.", "In our tests the cohesive energies of 22 transition metals missed by 0.4 eV per atom on average, and a compound carries its elements' errors in proportion.", "The states at the Fermi level are averaged over about 0.1 eV.", "A label such as Nb1 counts that element's sites, in the structure's order.", "The formation energy is relative to bcc Nb and fcc Pt.", "Our list of phases has no other structure of this formula, so none was compared."], "values": {"formation_energy_eV_per_atom": -0.269, "energy_above_hull_meV_per_atom": 62, "cohesive_energy_eV_per_atom": 6.58, "band_gap_eV": 0.0, "states_at_fermi_level_per_eV_per_atom": 0.74, "unenhanced_sommerfeld_coefficient_mJ_per_K2_per_mol_of_atoms": 1.74, "density_g_per_cm3": 10.49, "volume_Å3_per_atom": 17.41, "magnetic_order": "none", "formation_energy_with_spin_orbit_eV_per_atom": -0.272, "band_gap_with_spin_orbit_eV": 0.0, "states_at_fermi_level_with_spin_orbit_per_eV_per_atom": 0.74, "dimensions_of_bonding": 3, "is_polar": false, "nearest_neighbours_Å": {"Nb–Nb": 2.77, "Nb–Pt": 2.82}, "neighbours": {"Nb1": "10 Nb (4 at 2.77, 4 at 3.24 and 2 at 3.34 Å) and 4 Pt at 2.85 Å", "Nb2": "2 Pt at 2.82 Å and 12 Nb (6 at 2.84 to 2.85 and 6 at 3.21 to 3.34 Å)", "Nb3": "12 Nb (8 at 2.77 to 2.85 and 4 at 3.30 to 3.34 Å) and 2 Pt at 3.20 Å", "Pt": "12 Nb (4 at 2.82, 4 at 2.85 and 4 at 3.20 Å) and 2 Pt at 3.34 Å"}, "lowest_mixture_of_other_formulas": [{"formula": "Nb13Pt3", "space_group": "Fm-3", "share_of_atoms": 0.667, "formation_energy_eV_per_atom": -0.37, "structure_is_from": "our own calculations"}, {"formula": "Nb7Pt", "space_group": "F4_132", "share_of_atoms": 0.333, "formation_energy_eV_per_atom": -0.252, "structure_is_from": "our own calculations"}], "energy_above_that_mixture_meV_per_atom": 62}, "structure": {"cell": {"a": 4.622, "b": 13.548, "c": 3.336}, "sites": [["Nb", "2a", 0, 0, 0], ["Nb", "4i", 0, 0.3323, 0], ["Nb", "4j", 0, 0.1629, 0.5], ["Pt", "2c", 0.5, 0, 0.5]], "relaxed_in": "r²SCAN", "before_relaxation": {"source": "a calculated one from the Alexandria database", "space_group": "Cmmm", "cell": {"a": 4.633, "b": 13.627, "c": 3.36}, "sites": [["Nb", "2a", 0, 0, 0], ["Nb", "4i", 0, 0.3326, 0], ["Nb", "4j", 0, 0.1632, 0.5], ["Pt", "2c", 0.5, 0, 0.5]]}}, "notes_on_the_results": {"notes": ["The relaxed crystal is itself among the listed phases, one from Alexandria.", "No lower state came from starting with parallel spins."]}, "run_times": {"relaxation_and_ground_state": ["The learned potential PET-MAD, first guess at the structure, which DFT may not use (6 atoms): 11 s on 4 vCPUs (AMD EPYC).", "r²SCAN single point, 5 runs (6 atoms): from 6 s (320 k-points, light settings) to 12 s (864 k-points) on 4 vCPUs, summing to 42 s.", "r²SCAN relaxation (6 atoms, 384 k-points, 6 steps): 29 s on 4 vCPUs (AMD EPYC).", "r²SCAN relaxation (6 atoms, 864 k-points, 5 steps): 11 s on 16 vCPUs (Intel Xeon).", "r²SCAN single point with band energies (6 atoms, 384 k-points, bands at 358 k-points): 8 s on 16 vCPUs (Intel Xeon).", "r²SCAN single point with density of states (6 atoms, 243 k-points, 1,944-point k-mesh for the density of states): 10 s on 4 vCPUs (Intel Xeon).", "r²SCAN+SOC single point with density of states (6 atoms, 243 k-points, 1,944-point k-mesh for the density of states): 12 s on 16 vCPUs (Intel Xeon).", "Together these used 14 vCPU-minutes."]}}